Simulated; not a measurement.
{"formula": "CaHPO4·2H2O", "space_group": "Cc", "property": "lattice thermal conductivity", "of": {"temperature_K": 600}, "method": {"name": "the phonons' Boltzmann equation with three-phonon, four-phonon and isotope scattering, and wave-like tunnelling between branches, on forces from r²SCAN+rVV10", "program": "The DFT code, phono3py 4.13 and FourPhonon 1.3, with our own scripts for the force constants", "known_error": "In our tests near 300 K, some in PBEsol, crystals that were too anharmonic for this method or had imaginary modes came out at 0.3 to 4 times the measured value."}, "notes": ["An element's sites are numbered in the order in which the structure lists them.", "Wavevectors q are in the reciprocal axes of the conventional cell. After ≡ comes the shortest equivalent one.", "The remaining notes are on the crystal's structure and ground state.", "The gap in r²SCAN+rVV10 is typically 20 to 30% too narrow, by our tests."], "caution": "Some of these results are doubtful; see the notes after them.", "structure": {"cell": {"a": 6.279, "b": 15.057, "c": 5.773, "beta": 119.43}, "sites": [["Ca", "4a", 0, 0.171, 0], ["H", "4a", 0.0973, 0.4341, 0.0972], ["H", "4a", 0.2435, 0.0867, 0.5341], ["H", "4a", 0.2494, 0.0079, 0.3588], ["H", "4a", 0.2663, 0.4874, 0.753], ["H", "4a", 0.2919, 0.3296, 0.8895], ["P", "4a", 0.4823, 0.1771, 0.9857], ["O", "4a", 0.0731, 0.2822, 0.3099], ["O", "4a", 0.2199, 0.3683, 0.7276], ["O", "4a", 0.2475, 0.0732, 0.3688], ["O", "4a", 0.2622, 0.4482, 0.2377], ["O", "4a", 0.2879, 0.1059, 0.8517], ["O", "4a", 0.387, 0.2472, 0.1061]], "relaxed_in": "r²SCAN+rVV10", "starting_structure": "a measured one, of the deuterated compound, from the Crystallography Open Database"}, "values": {"conductivity_W_per_m_K": null}, "ground_state": {"method": "r²SCAN+rVV10", "program": "dft", "energy_above_hull_meV_per_atom": 0, "magnetic_order": "none"}, "notes_on_the_results": {"notes": ["The conductivity isn't settled, since the calculation gives its phonons a mean width of 46.6% of their frequencies, counting none as over 100%, which is too wide for the method, whose limit is 8%. That width may be the method's error, since the crystal has stiff bonds, with phonons up to 3637 cm⁻¹, and where such bonds swing, as in a molecular ion, this method can overstate four-phonon scattering. Without four-phonon scattering, whose calculated rates are unsure once they are so high, the mean width would be 5.5%. The fitted force constants give no imaginary phonon.", "Much of the heat would pass by tunnelling between modes, which this method overestimates in a crystal of weakly bound layers, chains or molecules. The solution itself came to 2.00 W/(m K), as a mean over directions. That and the figures below may be far off, and count as no values. In our tests, crystals that were too anharmonic mostly came out at 0.4 to 0.9 times their measured conductivities, but CuI at 4 times. The force constants were fitted to the forces in 142 randomly displaced supercells, with Born charges found by perturbation theory with r²SCAN.", "By direction, the solution came to 1.57 W/(m K) along a, 2.27 along b and 1.72 along c, and its principal values are 1.40, 2.27 and 2.34. The lowest lies 25° from a. The lowest isn't settled, since much of it is tunnelling between modes, which this method overestimates across weakly bound layers or chains.", "The heat capacity is 3.29 MJ/(m³ K). In displacements as large as classical thermal motion's, the cubic forces are 24% of the harmonic ones. The strongest bonds set that figure, which says little of a loosely held atom. Over all the modes, most of which carry little heat, the phonons' widths are on average 46.6% of their frequencies, and would be 5.5% without four-phonon scattering. Four-phonon collisions make 57% of the scattering of those that carry the heat.", "Half of the heat is carried by phonons below 56 cm⁻¹, and nine tenths below 179, in a spectrum that reaches 3637 and whose widest gap runs from 1717 to 3008. Half is carried by free paths of over 3.8 nm, in modes that hold 0.45% of the heat capacity. Half is carried by phonons that are faster than 3.0 km/s, and half by those that live longer than 1.1 ps. These medians follow whichever modes still carry the heat, so more scattering can raise them.", "By frequency, in steps of 50 cm⁻¹ from zero, the shares of the heat are 39, 46, 2, 4, 2 and 1%, with 4% above 300. By branch, counted from the lowest at each wavevector, the first 6 carry 36, 29, 21, 0, 0 and 0%, and the other 72 together 13%.", "These are the 8 modes with the largest shares of the heat on this mesh of 210 wavevectors, each with its number of equivalent wavevectors, its frequency, speed and lifetime, and their joint share: branch 3 at q = (0, 0, 1/7), ×2, 56 cm⁻¹, 5.6 km/s, 1.9 ps, 5.4%; branch 2 at q = (0, 0, 1/7), ×2, 32 cm⁻¹, 3.4 km/s, 4.7 ps, 4.8%; branch 3 at q = (0, 1/3, 0), ×2, 48 cm⁻¹, 6.2 km/s, 1.7 ps, 4.5%; branch 1 at q = (1/5, 0, 0), ×2, 32 cm⁻¹, 3.2 km/s, 3.6 ps, 3.8%; branch 1 at q = (0, 1/3, 1/7), ×4, 33 cm⁻¹, 2.7 km/s, 3.5 ps, 3.7%; branch 3 at q = (0, 1/3, 1/7), ×4, 70 cm⁻¹, 5.0 km/s, 0.96 ps, 3.5%; branch 1 at q = (0, 0, 1/7), ×2, 27 cm⁻¹, 3.1 km/s, 4.0 ps, 3.4%; branch 1 at q = (1/5, 0, −1/7), ×2, 30 cm⁻¹, 3.0 km/s, 3.6 ps, 3.4%. The modes nearest Γ also stand for the longer waves that the mesh misses, so their shares, and those of the lowest frequencies, depend on the mesh. The four-phonon rates are sampled at random, so the lifetime and share of a mode that is scattered mostly that way can be far off.", "It would be 35% higher without four-phonon scattering, the same with one isotope of each element, and the same by relaxation times. Tunnelling between modes gives 83% of it, or 1.7 W/(m K), which is left out of the shares of the heat above. Our own correction for the longest sound waves, which phono3py's mesh samples poorly, gives 4% of the conductivity. In grains of 100 nm, whose walls scatter every phonon, it is 1.98 W/(m K), or 99% as much. That includes 1.7 W/(m K) of tunnelling, which was calculated again with the walls' scattering added to the modes' widths. Of the heat in those grains, tunnelling aside, half is carried below 56 cm⁻¹ and nine tenths below 185, and the lowest three branches carry 85%. Tunnelling isn't calculated again for the mean values without four-phonon scattering and with one isotope of each element, but is held at 1.7 W/(m K).", "By the fitted force constants, the lowest optical mode at Γ is 106 cm⁻¹, moving the atoms mostly along a, with 82% of its kinetic energy on O (31% on O4 and 28% on O3); and the lowest mode of the waves that double the cell, at the zone-boundary point q = (1, 0, 0) ≡ (0, 1, 0), is 33 cm⁻¹, moving the atoms mostly along a, with 55% of its kinetic energy on O (10% on O2), 25% on Ca and 18% on P. Under 40 cm⁻¹ the fit can be off by tens of cm⁻¹, and can hide a weak instability. A mode can be low because its atoms are heavy, so these shares needn't show which atom is held most loosely.", "At 600 K its phonons are strongly damped. Heat then also shifts their frequencies, which is left out, and can change the value by a third or more. The widths and the four-phonon share may be too high, and the conductivity too low, since the crystal has stiff bonds, with phonons up to 3637 cm⁻¹, and where such bonds swing, as in a molecular ion, this method can overstate four-phonon scattering. Hydrogen's zero-point motion is large, and its effect on the force constants is left out. In our test, r²SCAN gave LiH 1.5 times its measured conductivity, and NaH 3 times a pressed pellet's.", "A separate calculation of its harmonic spectrum, by frozen waves, found no imaginary mode at its own wavevectors."]}, "run_times": {"this_property": ["Drawing of randomly displaced supercells: 6 s on 4 vCPUs (AMD EPYC).", "r²SCAN+rVV10 single point, 146 runs: from 5 s (104 atoms, 4 k-points) to 30 s (130 atoms, 6 k-points) on 16 vCPUs, summing to 24 min.", "r²SCAN DFPT permittivity and Born charges with their ground state (26 atoms, 40 k-points, further k-points of its own for the field's response): 14 s on 16 vCPUs (AMD EPYC).", "phono3py and FourPhonon, phonon Boltzmann transport with three-phonon scattering and randomly sampled four-phonon processes, after a fit of force constants to given forces (26 atoms, 210 three-phonon q-points): 19 min on 16 vCPUs (AMD EPYC).", "Together these used 12 vCPU-hours."]}}